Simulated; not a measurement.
{"formula": "Bi2Ge2S5", "space_group": "P-3m1", "property": "band gap under pressure", "method": {"name": "r²SCAN+rVV10, from cells of slightly less and more volume with the shape and atoms relaxed, at 0 K", "program": "dft", "known_error": "In our tests of r²SCAN on nine mostly stiff crystals without moments, the gap's dE/d ln V was on average 1.0 eV from the measured one and its dE/dP 7 meV per GPa, though a soft crystal's error per GPa can be many times that."}, "notes": ["Its molecules, chains or layers are only weakly bound to one another, so the modulus, and any slope per GPa, is rough.", "The remaining notes are on the crystal's structure and ground state.", "The ground state's two gaps alone don't show whether spin–orbit coupling has inverted the bands.", "Without spin–orbit coupling, the gap in r²SCAN+rVV10 of a compound of Pb, Bi or Po can be far wider than the real one, as it is in PbTe and Bi₂Te₃.", "With spin–orbit coupling a gap in r²SCAN+rVV10 is usually too narrow, unless the bands are inverted, so it needn't be nearer the real one than the gap without."], "caution": "Some of these results are doubtful; see the notes after them.", "values": {"gap_slope_with_pressure_meV_per_GPa": -71.1, "gap_slope_with_log_volume_eV": 2.79, "least_direct_gap_slope_with_log_volume_eV": 3.72, "hydrostatic_bulk_modulus_GPa": 39.3}, "structure": {"cell": {"a": 3.925, "c": 15.657}, "sites": [["Bi", "2c", 0, 0, 0.3154], ["Ge", "2d", "1/3", "2/3", 0.0971], ["S", "1a", 0, 0, 0], ["S", "2d", "1/3", "2/3", 0.4099], ["S", "2d", "1/3", "2/3", 0.8074]], "relaxed_in": "r²SCAN+rVV10", "starting_structure": "a calculated one, made by putting other elements into a structure from the Materials Project or the Crystallography Open Database and relaxing it with the learned potential PET-OMat"}, "ground_state": {"method": "r²SCAN+rVV10", "program": "dft", "energy_above_hull_meV_per_atom": 85, "band_gap_eV": 0.71, "band_gap_with_spin_orbit_eV": 0.37, "magnetic_order": "none"}, "notes_on_the_results": {"notes": ["With 2% less and more volume (steps of 0.02 in ln V), and the shape and atoms relaxed, the pressure changes by +0.89 and −0.68 GPa, which is a bulk modulus of 39.3 GPa. Each 1% of volume changes a by 0.18% and c by 0.64%.", "The r²SCAN+rVV10 gap changes by −65 meV when squeezed and by +46 meV when stretched, so dE/d ln V is 2.79 eV and dE/dP is −71.1 meV per GPa.", "The least direct gap changes by −82 meV when squeezed and by +66 meV when stretched, so its dE/d ln V is 3.72 eV and its dE/dP is −94.6 meV per GPa.", "Spin–orbit coupling may invert the bands, and these values, which leave it out, could then be far off."]}, "run_times": {"this_property": ["r²SCAN+rVV10 relaxation in a fixed cell, 5 runs (9 atoms, 225 k-points): from 5 s (2 steps) to 11 s (4 steps) on 16 vCPUs (AMD EPYC), summing to 41 s.", "r²SCAN+rVV10 single point with band energies, 3 runs (9 atoms, 144 k-points, bands at 35 k-points): 10 s each on 4 vCPUs (AMD EPYC), summing to 30 s.", "Together these used 13 vCPU-minutes."]}}